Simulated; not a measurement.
{"material": "amorphous As₁₃P₉Se₇₈", "family": "selector and phase-change alloys", "design": {"base": "Se", "second": "P", "second_percent": 9, "third": "As", "third_percent": 13, "fourth": null, "fourth_percent": 0}, "nominal_atomic_percent": {"As": 13.0, "P": 9.0, "Se": 78.0}, "method": "One cell of this glass, which learned potentials quenched from the melt and DFT then relaxed. One cell's values scatter about the glass's. The melts were cooled under a load, which was chosen to bring six trial glasses near their measured densities. So fast a quench leaves more disorder than a real glass has, and the composition may really crystallise or unmix. The cells were relaxed in r²SCAN+rVV10 at one k-point, without spin, first by VASP and then more tightly by our DFT code, which moved this cell's atoms by up to 0.74 Å. The density, the neighbours, the spectrum and HSE06's levels are our DFT code's, of the cells as it left them. The moduli, the formation energy and any dielectric constant are VASP's, of the cells as VASP had left them. A cell counts as relaxed if no force is over 0.15 eV/Å. A learned potential proposes how the ions follow a strain or a field, and directions in which it slides are pinned. That can leave one cell's modulus a fifth too high. The moduli are Voigt's averages, an upper bound. Neighbours are counted within 0.4 Å of the sum of their covalent radii but not across four-membered rings, and their means are over the atoms. The mean bond length averages each kind of bond's median. The formation energy is from the elements' crystals and molecules, whose runs had their own cutoff and k-meshes, with no correction. The electrons' responses are plain r²SCAN's. The spectrum is our DFT code's, of independent electrons on a 2×2×2 mesh, with the empty bands raised by HSE06's shift. Tauc's line is fitted where α is 100,000 to 400,000 per cm. The index is at 1550 nm, from that spectrum alone. The index leaves out the defects' absorption, below the Tauc gap or under 0.25 eV in r²SCAN. From that cut up to the foot of the range of Tauc's fit, or to 0.2 eV above the cut if that is higher, ε₂ is capped by a curve of Tauc's form, (1 − cut/E)², which is scaled to meet the spectrum there, so that ε₂ falls to zero with no step. That shape is a choice. The cut, and the share of ε₂ that the cap keeps, are the whole glass's. A nearly gapless cell's index can be a fifth from the others'.", "check_against_measurements": {"summary": "Against measurements on chalcogenide films and glasses, this method's mean error, and its root-mean-square error in a change, were: density 3% low and 4% (32 cases, and 1 with no value); Young's modulus 14% low and 20% (32 cases); index 7% high and 11% (18 cases); dielectric constant κ 4% high and 24% (8 cases, and 2 with no value); Tauc gap 22% low and 29% (27 cases). Over amorphous materials of all sorts, they were 1% high and 2% for 50 bond lengths, and 1% high and 13% for 53 coordination numbers. Between like materials the Tauc gap did no better than predicting no change. There were too few cases to judge dielectric constant κ. No formation energy or thermal conductivity was compared. The check didn't have the cap on the spectrum, or our DFT code's relaxation, spectra and levels, so the errors with those are untested.", "properties": {"density": {"bar": "met", "least_change_taken_as_resolved": "10%"}, "Young's modulus": {"bar": "missed, with an error in a change of 20%, against a bar of 13% and 44% for predicting no change", "least_change_taken_as_resolved": "22%"}, "refractive index": {"bar": "missed, with an error in a change of 11%, against a bar of 3.5% and 22% for predicting no change", "least_change_taken_as_resolved": "13%"}, "mean bond length": {"bar": "missed, with an error in a change of 2.7% among films, against a bar of 2% and 22% for predicting no change", "least_change_taken_as_resolved": "4%"}, "mean coordination number": {"bar": "missed, with an error in a change of 13% (15% among films), against a bar of 10% and 69% for predicting no change", "least_change_taken_as_resolved": "17%"}}, "failed": {"Tauc gap, between like materials": "an error in a change of 29%, against a bar of 9% and 24% for predicting no change"}}, "atoms_in_the_cell": {"As": 13, "P": 9, "Se": 78}, "density_g_per_cm3": 4.129, "youngs_modulus_gpa": null, "mean_coordination": 2.22, "mean_bond_length_angstrom": 2.362, "formation_energy_ev_per_atom": 0.033, "refractive_index": 2.721, "tauc_gap_ev": 1.589, "bulk_modulus_gpa": null, "shear_modulus_gpa": null, "hse06_gap_between_levels_at_gamma_ev": 1.141, "failures": ["It gave no response to a field. As VASP had left it, its gap in r²SCAN is under 0.25 eV, which is too narrow for a finite field."], "structure_from_the_learned_potential": {"cubic_cell_side_angstrom": 14.24, "positions_angstrom": {"As": [[1.046, 5.143, 6.5], [8.958, 8.624, 9.103], [2.99, 10.506, 13.483], [3.491, 10.528, 9.782], [4.264, 12.878, 2.915], [9.971, 9.23, 1.781], [6.449, 7.815, 11.358], [7.341, 1.427, 12.943], [2.889, 5.206, 3.034], [14.119, 2.758, 4.088], [9.948, 3.105, 4.683], [11.934, 5.976, 8.07], [12.214, 3.561, 10.521]], "P": [[4.586, 3.001, 8.988], [10.401, 14.062, 5.504], [13.658, 5.98, 13.787], [14.009, 9.201, 12.305], [8.051, 9.501, 4.782], [7.454, 5.093, 5.222], [2.234, 0.497, 9.269], [2.177, 12.11, 5.806], [11.665, 11.017, 9.963]], "Se": [[13.235, 8.136, 0.016], [6.809, 2.459, 9.283], [10.29, 9.755, 5.159], [12.327, 13.007, 9.802], [0.262, 7.454, 6.796], [8.287, 13.888, 11.685], [9.239, 8.533, 13.819], [3.331, 6.237, 13.63], [5.041, 6.147, 10.3], [11.046, 0.903, 12.807], [8.692, 7.027, 10.851], [0.635, 11.057, 13.331], [7.653, 11.727, 4.637], [5.487, 1.988, 3.711], [8.613, 6.347, 0.172], [7.821, 8.607, 2.76], [8.195, 4.432, 3.203], [8.237, 3.273, 6.377], [7.953, 11.9, 7.011], [6.833, 8.598, 6.23], [0.729, 5.512, 12.206], [11.768, 4.771, 13.464], [1.275, 10.544, 4.414], [3.345, 8.856, 8.066], [11.879, 10.036, 12.016], [13.207, 4.344, 5.711], [0.826, 6.492, 3.12], [3.971, 8.135, 2.257], [5.224, 4.478, 5.653], [6.54, 10.875, 12.811], [11.429, 1.585, 6.445], [1.05, 4.41, 8.863], [3.654, 2.938, 0.505], [1.237, 11.437, 9.62], [8.728, 14.092, 7.103], [11.093, 7.586, 4.795], [3.398, 1.928, 10.629], [12.836, 0.964, 1.514], [14.199, 0.355, 13.961], [5.528, 11.027, 2.016], [3.679, 0.685, 14.037], [6.349, 13.592, 10.404], [1.411, 7.722, 8.797], [13.902, 5.061, 1.686], [5.0, 12.412, 11.97], [2.089, 14.163, 4.815], [10.116, 6.364, 6.516], [1.774, 13.277, 10.974], [9.417, 10.86, 10.077], [5.257, 7.138, 0.583], [4.32, 1.599, 7.189], [7.047, 12.047, 0.538], [7.41, 3.323, 11.341], [2.244, 3.138, 4.251], [6.316, 14.135, 3.144], [6.566, 9.348, 9.533], [13.209, 10.912, 4.896], [9.52, 0.963, 3.685], [13.845, 2.576, 9.021], [11.704, 7.671, 9.746], [13.046, 11.98, 6.957], [9.388, 2.062, 14.055], [10.802, 1.634, 10.599], [4.74, 4.912, 12.278], [12.48, 9.764, 8.267], [4.021, 13.73, 8.195], [4.026, 6.331, 4.892], [12.334, 11.611, 1.236], [1.903, 13.937, 0.926], [10.469, 4.371, 9.103], [3.259, 8.949, 11.641], [2.192, 9.078, 1.033], [12.89, 13.186, 2.85], [9.94, 11.562, 1.167], [14.107, 0.738, 5.47], [4.275, 11.658, 5.037], [5.66, 3.256, 1.741], [10.545, 5.476, 1.132]]}}, "structure_relaxed_by_dft": {"cubic_cell_side_angstrom": 14.391, "positions_angstrom": {"As": [[1.136, 5.309, 6.288], [8.832, 8.706, 9.642], [3.065, 10.625, 13.425], [3.566, 10.661, 9.723], [3.573, 12.463, 3.034], [10.236, 9.921, 2.267], [6.38, 7.862, 11.839], [7.647, 2.074, 12.891], [3.652, 5.05, 2.716], [0.132, 2.487, 4.414], [9.847, 2.621, 4.175], [12.058, 6.071, 7.793], [12.446, 3.624, 10.363]], "P": [[4.951, 2.818, 8.634], [10.122, 13.915, 5.621], [14.069, 6.136, 13.871], [14.236, 9.344, 12.598], [8.015, 9.829, 5.551], [7.766, 5.161, 4.516], [2.525, 0.349, 8.905], [1.451, 11.415, 5.711], [11.832, 10.955, 10.497]], "Se": [[13.919, 8.268, 0.241], [7.127, 2.209, 9.122], [10.002, 10.201, 6.681], [12.572, 12.897, 10.238], [0.322, 7.64, 6.658], [8.329, 14.34, 12.061], [9.428, 8.806, 0.273], [3.337, 5.754, 13.545], [5.196, 6.334, 10.364], [11.321, 1.188, 12.772], [8.737, 7.257, 11.569], [0.722, 11.263, 13.464], [7.185, 11.95, 5.392], [4.426, 1.799, 2.985], [9.107, 6.584, 1.014], [8.253, 9.107, 3.438], [8.123, 3.793, 2.713], [8.825, 3.792, 6.037], [7.483, 12.296, 7.692], [6.725, 8.49, 6.53], [0.709, 5.816, 12.05], [12.062, 5.129, 13.659], [0.415, 10.684, 3.793], [3.537, 8.926, 8.052], [12.024, 9.951, 12.533], [13.481, 4.427, 5.395], [1.612, 6.329, 2.733], [5.018, 8.558, 1.447], [5.765, 4.649, 5.499], [6.634, 11.237, 13.3], [11.273, 1.332, 6.373], [1.124, 4.508, 8.618], [4.437, 1.645, 13.569], [1.308, 11.543, 9.538], [9.204, 14.024, 7.691], [11.328, 8.679, 5.502], [3.481, 2.012, 10.207], [12.52, 1.705, 1.509], [14.166, 1.524, 14.258], [5.547, 11.095, 2.471], [3.052, 0.015, 0.07], [6.435, 13.93, 10.749], [1.551, 7.779, 8.646], [0.23, 4.984, 1.411], [5.055, 12.562, 12.197], [1.834, 13.642, 5.459], [10.389, 6.599, 6.117], [1.91, 13.484, 10.732], [9.573, 10.887, 10.492], [5.017, 6.064, 0.901], [4.887, 1.194, 7.009], [6.776, 12.402, 0.938], [7.75, 3.559, 10.916], [2.208, 2.613, 5.258], [5.179, 14.113, 3.807], [6.59, 9.636, 10.246], [12.636, 11.526, 4.451], [8.65, 0.565, 4.148], [14.036, 2.694, 8.788], [11.692, 7.592, 9.668], [13.002, 12.442, 6.565], [9.784, 2.668, 13.84], [11.157, 1.607, 10.477], [4.863, 4.728, 12.04], [12.792, 9.616, 8.989], [4.452, 13.643, 8.29], [4.533, 6.389, 4.485], [12.231, 12.458, 1.059], [1.605, 1.288, 1.399], [10.664, 4.557, 9.024], [3.238, 9.086, 11.593], [2.806, 9.021, 0.856], [12.686, 14.05, 2.732], [9.906, 12.082, 1.203], [13.967, 0.186, 6.123], [3.554, 10.956, 4.96], [5.795, 2.227, 1.134], [11.229, 5.725, 1.418]]}}, "structure_as_vasp_had_left_it": {"cubic_cell_side_angstrom": 14.399, "positions_angstrom": {"As": [[0.965, 5.432, 6.317], [8.854, 8.757, 9.586], [3.131, 10.485, 13.529], [3.575, 10.665, 9.805], [3.803, 12.687, 3.075], [10.193, 9.756, 2.22], [6.375, 7.89, 11.748], [7.632, 1.923, 12.759], [3.131, 4.733, 3.133], [0.058, 2.696, 4.219], [9.886, 2.817, 4.171], [12.012, 6.046, 7.928], [12.542, 3.594, 10.492]], "P": [[4.859, 2.894, 8.703], [10.391, 14.073, 5.547], [13.975, 6.24, 13.87], [14.262, 9.41, 12.672], [7.979, 9.846, 5.371], [7.622, 5.106, 4.56], [2.456, 0.381, 8.993], [1.66, 11.885, 5.788], [11.861, 10.985, 10.417]], "Se": [[13.785, 8.358, 0.287], [7.019, 2.159, 9.06], [10.039, 10.174, 6.377], [12.632, 12.911, 10.108], [0.155, 7.766, 6.813], [8.389, 14.209, 11.97], [9.426, 8.728, 0.165], [3.613, 5.45, 13.567], [5.279, 6.269, 10.295], [11.269, 1.148, 12.896], [8.745, 7.277, 11.474], [0.831, 11.286, 13.547], [7.293, 12.02, 5.162], [4.569, 1.916, 2.867], [8.979, 6.529, 0.904], [8.128, 9.041, 3.296], [8.067, 3.807, 2.716], [8.605, 3.658, 6.063], [7.71, 12.343, 7.47], [6.66, 8.643, 6.469], [0.59, 5.996, 12.058], [11.978, 5.224, 13.616], [0.69, 10.759, 4.04], [3.507, 8.995, 8.056], [12.062, 10.057, 12.489], [13.325, 4.45, 5.505], [1.316, 6.301, 2.902], [5.043, 8.285, 1.264], [5.649, 4.564, 5.573], [6.732, 11.195, 13.324], [11.415, 1.544, 6.312], [1.13, 4.534, 8.626], [4.261, 1.546, 13.534], [1.316, 11.558, 9.677], [9.176, 14.24, 7.472], [11.135, 8.356, 5.372], [3.422, 2.055, 10.279], [12.324, 1.18, 1.855], [13.988, 1.57, 0.238], [5.571, 11.124, 2.423], [2.905, 0.058, 0.232], [6.414, 13.835, 10.761], [1.595, 7.748, 8.672], [0.027, 5.02, 1.411], [5.095, 12.499, 12.297], [1.883, 14.067, 5.206], [10.193, 6.457, 6.364], [1.953, 13.508, 10.84], [9.603, 10.942, 10.441], [4.964, 5.881, 1.01], [4.7, 1.345, 7.018], [6.913, 12.368, 0.957], [7.921, 3.406, 10.809], [2.259, 3.118, 5.012], [5.427, 14.34, 3.793], [6.619, 9.69, 10.179], [12.867, 11.192, 4.838], [9.058, 0.597, 3.881], [14.079, 2.7, 8.851], [11.707, 7.622, 9.755], [13.127, 12.454, 6.675], [9.689, 2.66, 13.81], [11.302, 1.538, 10.588], [5.301, 4.704, 12.038], [12.792, 9.597, 8.928], [4.368, 13.749, 8.253], [4.232, 6.222, 4.666], [12.366, 12.043, 1.011], [1.562, 1.5, 1.569], [10.703, 4.501, 9.202], [3.255, 9.024, 11.614], [2.791, 8.814, 0.863], [13.01, 13.512, 2.753], [10.008, 11.955, 1.21], [13.987, 0.661, 5.684], [3.767, 11.327, 5.089], [5.809, 2.226, 0.916], [11.098, 5.664, 1.378]]}}, "notes_on_the_results": {"why_null": "Values of youngs_modulus_gpa, bulk_modulus_gpa and shear_modulus_gpa that aren't known to be sound are left out."}, "run_times": ["melt and quench on a learned NEP in LAMMPS, and an anneal on PET-MAD-S 1.6, 6 runs (100 atoms): 1,221 to 1,345 s each on 4 vCPUs (AMD EPYC).", "r²SCAN+rVV10 relaxation in our DFT code, 6 runs (100 atoms): 69 to 272 s each on 8 vCPUs (AMD EPYC).", "r²SCAN optical spectrum and HSE06 levels in our DFT code, 6 runs (100 atoms): 119 to 149 s each on 16 vCPUs (AMD EPYC)."]}